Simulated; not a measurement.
{"formula": "FeI2", "space_group": "P-3m1", "property": "relaxed structure and ground state", "method": {"name": "B3LYP", "program": "dft", "in_general": "The crystal is relaxed with density functional theory in a plane-wave PAW code, using B3LYP, a hybrid functional that was fitted to molecules, with a fifth of exact exchange, with spin. DFT starts from a learned potential's guess (PET-MAD or PET-OMat) where that lies near the starting structure, and from the starting structure too where the guess goes far. A few collinear magnetic orders are tried wherever a moment survives, and the relaxation keeps the starting symmetry unless such an order lowers it. All this is at 0 K, for perfectly ordered crystals, without zero-point energy, spin–orbit coupling, a Hubbard U or long-range dispersion forces. Here r²SCAN relaxes each crystal first and searches its magnetic orders. B3LYP then relaxes it again on a coarser k-mesh, and its energy is corrected to the usual mesh by the change that r²SCAN shows between the two. In HSE06, where we tested it, that leaves an error of about 2 meV per atom in an insulator, and up to 20 in a metal. Where both functionals give a crystal no moments and a gap of over 0.15 eV, and r²SCAN shows that the coarser mesh displaces its structure, that is corrected in the same way.", "caveats": ["Spin–orbit coupling, which is left out, may narrow this gap. In our tests on 207 iodides, pooled over methods from PBE and r²SCAN to hybrids and G₀W₀, it took 0.2 eV off the gap in the median, and up to 0.5."]}, "caution": "Some of these results are doubtful; see the notes after them.", "structure": {"cell": {"a": 4.177, "c": 9.903}, "sites": [["Fe", "1a", 0, 0, 0], ["I", "2d", "1/3", "2/3", 0.1636]], "relaxed_in": "B3LYP", "starting_structure": "a calculated one from the Materials Project", "before_relaxation": {"space_group": "P-3m1", "cell": {"a": 4.038, "c": 7.041}, "sites": [["Fe", "1a", 0, 0, 0], ["I", "2d", "1/3", "2/3", 0.2272]]}}, "values": {"volume_Å3_per_atom": 49.87, "density_g_per_cm3": 3.44, "formation_energy_eV_per_atom": -0.58, "band_gap_eV": 3.12, "least_direct_gap_eV": 3.12, "magnetic_order": "antiferromagnetic", "net_spin_moment_μB_per_formula_unit": 0.0, "largest_atomic_spin_moment_μB": 3.62}, "measured": ["Measured at an unlisted temperature: a = 4.040 Å and c = 6.750 Å (Wyckoff, Crystal Structures, volume 1, 1963; COD 9009103). The relaxed volume is 56.8% larger. Only the cell is compared, since that entry's coordinates are uncertain."], "notes_on_the_results": {"notes": ["Relaxed FeI₂: space group P-3m1, 3 atoms in the primitive cell, 49.87 Å³ per atom, 3.44 g/cm³", "Neighbours: Fe has 6 I at 2.91 Å [FeI₆ octahedron]. I has 3 Fe at 2.91 Å.", "The strongest bonds, judged by their lengths, form layers, and the shortest contact between those is I–I at 7.09 Å.", "Formation energy: −0.580 eV per atom, from ferromagnetic bcc Fe (space group Im-3m) and solid I₂ (space group Cmce).", "Magnetism: undecided, since the states that were compared may fill their orbitals differently. The results here are for the one that ends lowest, which is antiferromagnetic, with no net moment. That doubt is from r²SCAN's search. Spins are opposed in 2/3 of the Fe–Fe pairs at 4.18 Å. The moments within atomic spheres, whose radii are about 0.4 of each atom's shortest bond and so grow with it, are Fe ±3.62 μB. r²SCAN searched the magnetic orders from 11 collinear starts, and its best with opposed spins was then relaxed in B3LYP, as were parallel spins. In B3LYP it lies 4.3 meV per Fe below them, give or take 12 on these k-meshes, which is too little to rank them. So that difference isn't given as the energy between orders.", "This state strains the crystal by up to 1.4% and shifts atoms by up to 0.01 Å, which is averaged out in the structure above. Before that averaging, Fe has 6 I (4 at 2.89 and 2 at 2.93 Å).", "r²SCAN had relaxed the crystal to 33.50 Å³ per atom.", "Band gap (B3LYP): 3.12 eV, direct. That is in the zone of the magnetic cell, which is 4 times as large as the crystal's primitive cell and folds its bands. Spin–orbit coupling, which is left out, may narrow this gap. In our tests on 207 iodides, pooled over methods from PBE and r²SCAN to hybrids and G₀W₀, it took 0.2 eV off the gap in the median, and up to 0.5. On this structure r²SCAN's gap is 0.89 eV, and direct."], "on_the_method": {"caveats": ["Its layers, chains or molecules are all but unbound in this functional, so its volume probably depends on where the relaxation stopped."]}}, "run_times": {"this_calculation": ["r²SCAN single point, 15 runs: from 2 s (3 atoms, 196 k-points, light settings) to 89 s (12 atoms, 15 k-points, spin-polarised) on 4 vCPUs, summing to 4.9 min.", "r²SCAN single point, 5 runs (spin-polarised): from 12 s (12 atoms, 64 k-points, light settings) to 74 s (12 atoms, 75 k-points) on 16 vCPUs (AMD EPYC), summing to 2.5 min.", "r²SCAN relaxation (3 atoms, 405 k-points, spin-polarised, 9 steps): 2.1 min on 4 vCPUs (Intel Xeon).", "r²SCAN relaxation, 5 runs (spin-polarised): from 35 s (6 atoms, 96 k-points, 9 steps) to 2.2 min (12 atoms, 48 k-points, 12 steps) on 16 vCPUs, summing to 5.6 min.", "B3LYP single point, 2 runs (12 atoms, 48 k-points, spin-polarised): 5.8 to 31 min each on 32 vCPUs.", "B3LYP single point, 3 runs (spin-polarised): from 56 s (3 atoms, 192 k-points) to 22 min (12 atoms, 15 k-points) on 16 vCPUs (AMD EPYC), summing to 24 min.", "PBEsol+U single point, 8 runs (spin-polarised): from 4 s (3 atoms, 36 k-points) to 14 s (12 atoms, 6 k-points) on 4 vCPUs (Intel Xeon), summing to 58 s.", "PBEsol+U search for the lowest filling of the orbitals, 2 runs (spin-polarised, light settings): 32 s (3 atoms, 36 k-points) and 35 s (12 atoms, 6 k-points) on 4 vCPUs (Intel Xeon).", "B3LYP relaxation (12 atoms, 48 k-points, spin-polarised, 18 steps): 3.3 h on 32 vCPUs (Intel Xeon).", "B3LYP relaxation, 3 runs (spin-polarised): from 2.2 min (3 atoms, 81 k-points, 2 steps) to 27 min (3 atoms, 192 k-points, 18 steps) on 16 vCPUs, summing to 35 min.", "r²SCAN single point with band energies, 2 runs (12 atoms, 75 k-points, spin-polarised): 91 s (bands at 10 k-points) and 2.0 min (bands at 78 k-points) on 16 vCPUs (Intel Xeon).", "B3LYP single point with band energies (12 atoms, 15 k-points, bands at 1 k-point, spin-polarised): 14 min on 16 vCPUs (AMD EPYC).", "Together these used 148 vCPU-hours."]}}